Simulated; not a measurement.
{"formula": "TlMnSbSe3", "space_group": "P2_1/m", "property": "electric field gradients and quadrupole couplings", "method": {"name": "r²SCAN+rVV10", "program": "dft", "known_error": "In our tests on 74 crystals, none a known magnet or with a U, 83 quadrupole couplings lay typically 10% from the measured ones, but small ones can be far off, and in four salts with nearly degenerate d orbitals Fe's Mössbauer splittings were mostly 1.6 to 3 times too large."}, "notes": ["The gradients are for atoms at rest. Vzz is the tensor's principal value of largest size. A coupling is the size of eQVzz/h, for the isotope's tabulated quadrupole moment Q (Stone, IAEA, INDC(NDS)-0833, 2021). A site's number counts its element's sites in the structure's order.", "Spin–orbit coupling is left out, which can move the gradients at and beside Tl and Sb. In our tests it moved some heavy elements' by next to nothing, and Bi's in Bi₂Se₃ by over half.", "We haven't compared a gradient at Tl with measurement, so the known error doesn't cover it.", "The gradients are those of the magnetic state, whose order, uneven filling of the orbitals or slight distortion can give a site a gradient or an asymmetry that the structure's symmetry forbids. Where it makes a site's atoms differ, the largest is given. An NQR line leaves out the hyperfine field of that order, which would split it.", "The remaining notes are on the crystal's structure and ground state.", "Without a U, the gap in r²SCAN+rVV10 of a compound with moments on an open d shell can be several times too narrow.", "With spin–orbit coupling a gap in r²SCAN+rVV10 is usually too narrow, so it needn't be nearer the real one than the gap without.", "r²SCAN+rVV10 can choose the wrong magnetic order, or give one to a crystal that really has none."], "structure": {"cell": {"a": 8.874, "b": 4.157, "c": 9.541, "beta": 102.64}, "sites": [["Tl", "2e", 0.1838, 0.25, 0.2251], ["Mn", "2e", 0.08, 0.25, 0.5997], ["Sb", "2e", 0.6639, 0.25, 0.1293], ["Se", "2e", 0.1181, 0.25, 0.8718], ["Se", "2e", 0.5665, 0.25, 0.8473], ["Se", "2e", 0.7982, 0.25, 0.4806]], "relaxed_in": "r²SCAN+rVV10", "starting_structure": "a calculated one from the Alexandria database"}, "values": {"sites": {"Tl": {"Vzz_1e21_V_per_m2": 5.68, "asymmetry": 0.69}, "Mn": {"Vzz_1e21_V_per_m2": 1.23, "asymmetry": 0.47, "isotope": "55Mn", "quadrupole_coupling_size_MHz": 9.85, "highest_NQR_line_MHz": 2.84}, "Sb": {"Vzz_1e21_V_per_m2": -8.74, "asymmetry": 0.02, "Vzz_axis": "at 14° to its shortest bond (to Se)", "isotope": "121Sb", "quadrupole_coupling_size_MHz": 115, "highest_NQR_line_MHz": 34.4}, "Se1": {"Vzz_1e21_V_per_m2": -12.9, "asymmetry": 0.34}, "Se2": {"Vzz_1e21_V_per_m2": 12.0, "asymmetry": 0.26}, "Se3": {"Vzz_1e21_V_per_m2": -3.23, "asymmetry": 0.62}}}, "ground_state": {"method": "r²SCAN+rVV10", "program": "dft", "energy_above_hull_meV_per_atom": 31, "magnetic_order": "antiferromagnetic"}, "notes_on_the_results": {"notes": ["By Löwdin's projections, Sb's p orbital along the axis of Vzz holds 0.83 electrons, and the two across it 0.80 each on average. These counts move charge from anions to cations, so they compare only between sites with like neighbours, and to about 0.03 electron. In our tests an imbalance of under 0.2 electron followed the gradient poorly."]}, "run_times": {"this_property": ["r²SCAN+rVV10 single point with electric field gradients (12 atoms, 120 k-points, spin-polarised): 2.1 min on 16 vCPUs (Intel Xeon).", "r²SCAN+rVV10 single point (12 atoms, 120 k-points, spin-polarised): 2.4 min on 16 vCPUs (Intel Xeon).", "Together these used 72 vCPU-minutes."]}}